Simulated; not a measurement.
{"what": "The passage of one H₂O molecule from the gas through monolayer h-BN with a triangular nine-atom hole (six B and three N) whose 9 rim atoms each carry one H.", "series": ["Gases through monolayer h-BN with a triangular nine-atom hole (six B and three N) whose 9 rim atoms each carry one H (the gas changes)", "H₂O through openings in monolayer h-BN (the opening changes)"], "method": "Plane-wave PAW DFT in VASP 6.6.1, with Gaussian smearing of 0.01 eV, and a correction of the energy for the cell's dipole. Structures, and every value that names no other method, are from r²SCAN+rVV10 on Γ alone, at its own lattice constant. Structures, paths and vibrations are on quicker settings (450 eV, coarser grids and softer datasets), and the values under energies are single points at 500 eV. At each minimum and top the next lower total moment was tried too. So was the next higher, if the free guest and the empty sheet have that much, if moments were opposed, or if the gap for turning a spin was under 1.2 eV. Where a low-lying state had two or more unpaired electrons on separate atoms, one start with those opposed was tried as well. The values of HSE06+D3(BJ), rev-vdW-DF2, RPBE+D3(0) are single points at those structures, from r²SCAN+rVV10's lowest spin state and any of another total within 0.4 eV, and not their own minima or saddles. D3 is added by the library dftd3, with no three-body term. The periodic cell is neutral, with one guest, and the sheet free-standing, with no substrate or field. Spin is collinear, with no spin–orbit coupling. Energies are static, with no zero-point or thermal terms, except where they say so.", "search": "The learned potential PET-MAD-S 1.6 proposed the structures. It relaxed the gas from 36 random places and turns within the sheet, each at a fixed height and within 3.1 Å of the defect's middle, and from ten above it. From 2 of the lowest of those in which the gas and the sheet stayed whole, it pulled the gas out to both sides, which gave 2 whole ways through. r²SCAN+rVV10 followed the lowest from end to end, by our own optimiser: each image was relaxed across the path, with a spring to its proposed place, and the saddles of any highest humps were then converged with no spring. A saddle's order was tested only in the gas's own vibrations. Minima were relaxed in r²SCAN+rVV10 with every atom free and the cell fixed. No way was tried on which the gas comes out in pieces or changes atoms with the sheet, and reactions weren't searched for, so a lower route or minimum may exist.", "lab_check": "This kind missed four of its five marks against measurements, in r²SCAN+rVV10, one of them only for want of two rates. The barriers out of bilayer silica's cage for Ar, Kr and Xe are 1% under, 11% over and 22% over those that we infer from release temperatures on Ru (Zhong et al., Adv. Funct. Mater. 29, 1806583), so their rise from Ar to Xe is 57% too steep. Ten wells on graphene are 19% deeper in all than values scaled from graphite's, and neon's twice as deep. Three wells' heights are within 4%. Of twelve measured limits on rates through perfect sheets, ten are met, and for two we have no rate. We found no measured barrier for a known vacancy, boundary or hole, so those are unchecked.", "known_errors": "The search can miss a lower path or minimum. Eight random cases were searched again, harder and from another seed: seven gave the same within 2 meV, and one a top 16% higher. In cells 1.8 times as large, three cases on graphene and h-BN had tops and wells within 7%. The other functionals are at the main one's lattice constant, so part of their spread is strain. In graphene and h-BN, RPBE gains about 0.8 eV for each Å by which the sheet's bonds lengthen in all, which can be most of a low barrier, and rev-vdW-DF2 a third of that. On the chalcogenides that turns the relaxations' noise into up to 0.01 eV, or all of helium's well. ", "definitions": "Energies count from the free, relaxed gas and the empty sheet, unless they say otherwise. The path runs from above the sheet to below it. A height is that of the gas's centre of mass over the sheet's middle plane, as that lies about the opening. A well is a minimum in which the gas is whole, and none of its atoms lies within 1.2 times their covalent radii's sum of one of the sheet's. A minimum that fails that test counts as bonded, but for a noble gas's. The energy that is simply called the well's is that of the lowest before the path's first hump, or where the faces are alike, of any deeper one after its last, whose mirror image would come first. One within the opening is any between the first and last humps, and can lie outside the sheet. The contacts are the shortest, and the tightest for the atoms' covalent radii, and needn't be whole shells. An element's widening is the mean move, away from the gas and within the sheet's plane, of its atom that is nearest to the gas and any up to 0.3 Å further. A tilt is the angle of the line from its O to the mean of its H from the upward normal.", "empty_sheet": {"cell": "B42N45H9", "lattice_constant_A": 2.498, "faces_are_alike": true, "widest_straight_channel_radius_to_the_nuclei_A": 2.01, "buckling_A": 2.07, "cell_moment_muB": 0, "gap_between_the_cells_levels_at_Γ_eV": {"r²SCAN+rVV10": 4.73, "HSE06+D3(BJ)": 5.16}, "about": "This is the lowest form that was found from starts near the plain cut. One whose atoms have hopped to other sites could be lower.", "largest_move_as_the_opening_relaxed_A": 2.0}, "free_gas": {"bonds_A": ["O–H 0.964", "O–H 0.964"], "moment_muB": 0}, "outcome": "In r²SCAN+rVV10 the top lies under the free gas, so it's a barrier only to a molecule that has settled in a well. ", "energies": {"well_over_the_free_gas_eV": {"r²SCAN+rVV10": -0.53, "HSE06+D3(BJ)": -0.5, "rev-vdW-DF2": -0.48, "RPBE+D3(0)": -0.48}, "well_within_the_opening_over_the_free_gas_eV": {"r²SCAN+rVV10": -0.53, "HSE06+D3(BJ)": -0.49, "rev-vdW-DF2": -0.49, "RPBE+D3(0)": -0.48}, "well_after_the_top_over_the_free_gas_eV": {"r²SCAN+rVV10": -0.45, "HSE06+D3(BJ)": -0.4, "rev-vdW-DF2": -0.4, "RPBE+D3(0)": -0.39}, "top_over_the_well_eV": {"r²SCAN+rVV10": 0.211, "HSE06+D3(BJ)": 0.19, "rev-vdW-DF2": 0.202, "RPBE+D3(0)": 0.207}, "top_over_the_well_within_the_opening_eV": {"r²SCAN+rVV10": 0.211, "HSE06+D3(BJ)": 0.189, "rev-vdW-DF2": 0.203, "RPBE+D3(0)": 0.211}}, "the_gas's_vibrations_per_cm": {"about": "Harmonic, with the sheet held still, and negative where imaginary. Those under about 100 are within the noise.", "free": [1612, 3812, 3924], "at_the_top": [41, 59, 106, 178, 222, 1625, 3791, 3896], "along_the_path": -149}, "what_zero_point_energy_would_add_to_the_top_eV": 0.036, "well_before_the_top": {"height_A": 0.95, "from_the_axis_A": 0.76, "tilt_degrees": 62, "own_bonds_A": ["O–H 0.975", "O–H 0.966"], "closest_contacts_A": ["H to N 2.11", "H to H 2.03", "O to H 2.38"], "bader_charge_e": -0.02, "largest_move_of_a_sheet_atom_A": 0.23, "cell_moment_muB": 0, "gap_between_the_cells_levels_at_Γ_eV": {"r²SCAN+rVV10": 4.74, "HSE06+D3(BJ)": 5.23}}, "well_within_the_opening": {"height_A": -0.94, "from_the_axis_A": 0.76, "tilt_degrees": 118, "own_bonds_A": ["O–H 0.965", "O–H 0.976"], "closest_contacts_A": ["H to N 2.11", "O to H 2.37", "H to H 2.03"], "bader_charge_e": -0.02, "widening_A": {"N": -0.01, "H": 0.04}, "largest_move_of_a_sheet_atom_A": 0.21, "cell_moment_muB": 0, "gap_between_the_cells_levels_at_Γ_eV": {"r²SCAN+rVV10": 4.74, "HSE06+D3(BJ)": 5.23}}, "well_after_the_top": {"height_A": -2.1, "from_the_axis_A": 1.37, "tilt_degrees": 127, "own_bonds_A": ["O–H 0.965", "O–H 0.972"], "closest_contacts_A": ["H to N 2.17", "O to H 2.25", "O to H 2.29", "H to H 2.04", "H to B 2.66"], "bader_charge_e": -0.01, "largest_move_of_a_sheet_atom_A": 0.17, "cell_moment_muB": 0, "gap_between_the_cells_levels_at_Γ_eV": {"r²SCAN+rVV10": 4.74, "HSE06+D3(BJ)": 5.2}}, "path": {"about": "In r²SCAN+rVV10 on the quicker settings, with the smearing's entropy. Here energies count from the first image, in which the gas is already near the sheet, at about -0.13 eV from the free gas. The images include the saddles that were climbed. The others are only roughly relaxed, on springs, and can lie a few per cent over those. Of two humps that mirror each other only one was climbed.", "images_height_A": [4.33, 3.72, 3.23, 3.01, 2.82, 2.51, 2.15, 1.73, 1.3, 0.98, 0.87, 0.61, 0.1, -0.45, -0.6, -0.86, -1.31, -1.65, -1.98, -2.11, -2.2, -2.53, -2.82, -3.22, -3.74, -4.33], "images_eV": [0.0, -0.09, -0.12, -0.13, -0.15, -0.18, -0.23, -0.31, -0.38, -0.4, -0.26, -0.28, -0.3, -0.3, -0.25, -0.4, -0.34, -0.27, -0.23, -0.19, -0.32, -0.25, -0.19, -0.14, -0.08, 0.0], "images_tilt_degrees": [28, 27, 24, 21, 20, 29, 44, 62, 67, 65, 103, 125, 99, 56, 87, 118, 131, 137, 147, 149, 130, 154, 176, 168, 165, 164], "saddles": [{"height_A": -2.11, "eV": -0.19}]}, "structures": {"about": "Cartesian positions in Å, from r²SCAN+rVV10, of the guest and then of 30 of the sheet's atoms about its way.", "cell": [[14.99, 8.654, 0.0], [-14.99, 8.654, 0.0], [0.0, 0.0, 14.0]], "empty": ["B 3.84 -0.76 -0.88", "N 5.05 -1.46 -0.52", "N 3.90 0.67 -1.01", "B 5.04 1.44 -0.58", "N -2.50 2.95 -0.01", "B -1.25 3.63 0.02", "N 0.00 2.94 0.02", "N -1.25 5.08 0.07", "B 1.25 3.63 0.01", "N 2.50 2.95 0.03", "N 1.25 5.08 -0.05", "B 3.75 3.61 -0.18", "B -2.56 -2.91 0.72", "N -1.32 -3.64 0.64", "N 1.32 -3.64 -0.65", "B 2.55 -2.91 -0.72", "N 3.78 -3.62 -0.43", "N 2.63 -1.51 -1.04", "B -3.84 -0.76 0.88", "N -2.63 -1.51 1.04", "N -3.91 0.66 1.02", "H -0.46 -3.17 0.88", "H -1.78 -1.03 1.28", "H -3.10 1.16 1.38", "H -2.51 1.96 -0.18", "H 0.00 1.93 0.02", "H 2.51 1.96 0.20", "H 3.10 1.16 -1.37", "H 1.78 -1.02 -1.28", "H 0.46 -3.17 -0.88"], "well_before_the_top": ["O 0.67 -0.21 0.90", "H 1.42 -0.72 0.53", "H 0.91 -0.04 1.82", "B 3.84 -0.75 -0.84", "N 5.04 -1.46 -0.47", "N 3.90 0.67 -0.97", "B 5.04 1.44 -0.53", "N -2.50 2.95 -0.06", "B -1.25 3.63 0.00", "N 0.00 2.93 0.04", "N -1.25 5.08 0.04", "B 1.24 3.63 0.04", "N 2.49 2.95 0.09", "N 1.24 5.07 -0.04", "B 3.74 3.61 -0.12", "B -2.54 -2.90 0.65", "N -1.32 -3.63 0.56", "N 1.33 -3.66 -0.71", "B 2.56 -2.92 -0.74", "N 3.78 -3.62 -0.41", "N 2.62 -1.51 -1.01", "B -3.82 -0.76 0.82", "N -2.60 -1.50 0.93", "N -3.89 0.67 0.96", "H -0.46 -3.15 0.78", "H -1.73 -1.00 1.06", "H -3.08 1.16 1.30", "H -2.50 1.96 -0.24", "H 0.01 1.92 0.09", "H 2.48 1.96 0.26", "H 3.09 1.17 -1.30", "H 1.82 -1.05 -1.43", "H 0.47 -3.18 -0.95"], "well_within_the_opening": ["O -0.67 -0.21 -0.90", "H -0.91 -0.02 -1.82", "H -1.42 -0.71 -0.53", "B 3.82 -0.76 -0.83", "N 5.05 -1.46 -0.51", "N 3.89 0.67 -0.98", "B 5.04 1.44 -0.57", "N -2.49 2.95 -0.09", "B -1.24 3.63 -0.04", "N 0.00 2.93 -0.05", "N -1.24 5.07 0.03", "B 1.25 3.63 -0.01", "N 2.50 2.95 0.04", "N 1.25 5.08 -0.06", "B 3.75 3.61 -0.16", "B -2.55 -2.92 0.74", "N -1.33 -3.65 0.71", "N 1.32 -3.63 -0.57", "B 2.55 -2.90 -0.65", "N 3.78 -3.61 -0.41", "N 2.60 -1.50 -0.93", "B -3.84 -0.75 0.85", "N -2.62 -1.51 1.01", "N -3.90 0.67 0.98", "H -0.47 -3.18 0.94", "H -1.82 -1.05 1.43", "H -3.09 1.17 1.31", "H -2.48 1.95 -0.25", "H -0.01 1.92 -0.09", "H 2.50 1.96 0.22", "H 3.08 1.16 -1.31", "H 1.73 -1.00 -1.07", "H 0.46 -3.15 -0.78"], "well_after_the_top": ["O 0.93 0.98 -2.05", "H 0.87 0.95 -3.01", "H 0.54 1.83 -1.78", "B 3.83 -0.76 -0.85", "N 5.05 -1.46 -0.51", "N 3.89 0.67 -0.98", "B 5.03 1.44 -0.56", "N -2.49 2.95 0.00", "B -1.25 3.63 0.01", "N 0.01 2.93 0.02", "N -1.24 5.08 0.03", "B 1.26 3.64 0.04", "N 2.50 2.96 0.10", "N 1.25 5.08 -0.05", "B 3.75 3.61 -0.13", "B -2.55 -2.92 0.71", "N -1.32 -3.65 0.63", "N 1.32 -3.64 -0.65", "B 2.55 -2.90 -0.72", "N 3.78 -3.61 -0.43", "N 2.62 -1.50 -1.01", "B -3.84 -0.76 0.87", "N -2.63 -1.52 1.03", "N -3.90 0.66 1.02", "H -0.46 -3.18 0.86", "H -1.77 -1.03 1.25", "H -3.11 1.15 1.38", "H -2.50 1.95 -0.16", "H 0.00 1.94 0.19", "H 2.51 1.95 0.22", "H 3.06 1.13 -1.33", "H 1.78 -0.99 -1.24", "H 0.46 -3.17 -0.88"]}, "run_times": ["r²SCAN+rVV10 relaxations of the perfect sheet's unit in VASP, at eight lattice constants (2 atoms): 412 s on 8 vCPUs (AMD EPYC).", "starting structures, relaxed by the learned potential PET-MAD-S 1.6, 2 runs (96 atoms): 79 to 372 s each on 4 vCPUs (AMD EPYC, Intel Xeon).", "r²SCAN+rVV10 relaxation in VASP, with any trials of other spin states, 10 runs (96 to 99 atoms): 611 to 5,941 s each on 16 vCPUs (AMD EPYC, Intel Xeon).", "r²SCAN+rVV10 relaxation in VASP, with any trials of other spin states (3 atoms): 185 s on 8 vCPUs (AMD EPYC).", "a search for resting places and paths, by the learned potential PET-MAD-S 1.6 (99 atoms): 1,262 s on 8 vCPUs (Intel Xeon).", "r²SCAN+rVV10 relaxation of one image across its path, in VASP, 52 runs (99 atoms): 309 to 1,537 s each on 16 vCPUs (AMD EPYC, Intel Xeon).", "r²SCAN+rVV10 search for a saddle in VASP, which didn't settle (99 atoms): 4,013 s on 16 vCPUs (AMD EPYC).", "r²SCAN+rVV10 search for a saddle in VASP, with the guest's vibrations and any trials of other spin states there (99 atoms): 9,974 s on 16 vCPUs (AMD EPYC).", "single points in VASP, with any trials of other spin states, by r²SCAN+rVV10, rev-vdW-DF2, RPBE+D3(0), 5 runs (96 to 99 atoms): 693 to 1,408 s each on 16 vCPUs (AMD EPYC, Intel Xeon).", "single points in VASP, with any trials of other spin states, by r²SCAN+rVV10, HSE06+D3(BJ), 5 runs (96 to 99 atoms): 493 to 782 s each on 32 vCPUs (AMD EPYC, Intel Xeon).", "single points in VASP, with any trials of other spin states, by r²SCAN+rVV10 (96 atoms): 247 s on 16 vCPUs (Intel Xeon).", "the guest's vibrations by finite differences, in r²SCAN+rVV10, in VASP (3 atoms): 719 s on 8 vCPUs (AMD EPYC).", "single points in VASP, with any trials of other spin states, by r²SCAN+rVV10, rev-vdW-DF2, RPBE+D3(0) (3 atoms): 324 s on 8 vCPUs (Intel Xeon).", "single points in VASP, with any trials of other spin states, by r²SCAN+rVV10, HSE06+D3(BJ) (3 atoms): 214 s on 8 vCPUs (Intel Xeon).", "single points in VASP, with any trials of other spin states, by r²SCAN+rVV10 (3 atoms): 125 s on 8 vCPUs (AMD EPYC)."]}